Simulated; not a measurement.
{"formula": "Ba12InGa5", "space_group": "C2/m", "property": "a calculation that gave no result", "of": {"calculation": "the analysis of the shells"}, "method": {"name": "the analysis of the shells, for the crystal as relaxed in r²SCAN", "program": "dft"}, "caution": "The crystal's structure or ground state is in some doubt; see the notes after the results.", "structure": {"cell": {"a": 16.753, "b": 11.247, "c": 33.77, "beta": 91.9}, "sites": [["Ba", "4i", 0.0283, 0, 0.3891], ["Ba", "4i", 0.0286, 0, 0.8976], ["Ba", "4i", 0.2107, 0, 0.4853], ["Ba", "4i", 0.2129, 0, 0.9829], ["Ba", "4i", 0.263, 0, 0.2697], ["Ba", "4i", 0.3083, 0, 0.766], ["Ba", "4i", 0.4616, 0, 0.3609], ["Ba", "4i", 0.465, 0, 0.8624], ["Ba", "8j", 0.073, 0.2536, 0.2914], ["Ba", "8j", 0.0893, 0.2662, 0.041], ["Ba", "8j", 0.091, 0.2625, 0.5436], ["Ba", "8j", 0.0943, 0.2055, 0.7962], ["Ba", "8j", 0.1627, 0.315, 0.4144], ["Ba", "8j", 0.1679, 0.3243, 0.914], ["Ba", "8j", 0.1688, 0.1764, 0.1655], ["Ba", "8j", 0.1716, 0.1803, 0.6683], ["In", "4i", 0.2429, 0, 0.8704], ["In", "4i", 0.2503, 0, 0.379], ["Ga", "2a", 0, 0, 0], ["Ga", "2c", 0, 0, 0.5], ["Ga", "4i", 0.0405, 0, 0.7202], ["Ga", "4i", 0.0595, 0, 0.2272], ["Ga", "4i", 0.1641, 0, 0.0803], ["Ga", "4i", 0.1764, 0, 0.5872], ["Ga", "4i", 0.3311, 0, 0.664], ["Ga", "4i", 0.3522, 0, 0.1788], ["Ga", "4i", 0.4524, 0, 0.0277], ["Ga", "4i", 0.463, 0, 0.5303], ["Ga", "4i", 0.4652, 0, 0.236]], "relaxed_in": "r²SCAN", "starting_structure": "a calculated one from the Alexandria database"}, "ground_state": {"method": "r²SCAN", "program": "dft", "energy_above_hull_meV_per_atom": 39, "magnetic_order": "ferrimagnetic"}, "notes_on_the_results": {"notes": ["The DFT code has no result, since this run didn't finish.", "The remaining notes are on the crystal's structure and ground state.", "The crystal's relaxation began in space group Immm with 18 atoms in the primitive cell, and didn't keep that symmetry.", "DFT often gives a metal weak moments that the real one lacks, so this one's may not be real.", "Against the structure on which the magnetic orders were first compared, the lowest one's relaxation shifts atoms by up to 0.74 Å."]}, "run_times": {"this_calculation": ["r²SCAN single point with density of states, with its SCF unconverged (72 atoms, 48 k-points, 147-point k-mesh for the density of states, spin-polarised): 1.7 h on 32 vCPUs (AMD EPYC).", "r²SCAN single point with density of states, out of memory (72 atoms, 48 k-points, 147-point k-mesh for the density of states, spin-polarised): 11 s on 32 vCPUs (Intel Xeon).", "r²SCAN single point with density of states, unfinished (72 atoms, 48 k-points, 147-point k-mesh for the density of states, spin-polarised): 5.0 h on 32 vCPUs (Intel Xeon).", "Together these used 216 vCPU-hours."]}}